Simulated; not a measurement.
{"formula": "BaIr2Al9", "space_group": "P6/mmm", "property": "dilute substitutional solute", "of": {"solute": "Sn"}, "method": {"name": "r²SCAN supercell, relaxed in a fixed cell and corrected for its strain", "program": "dft", "known_error": "In pure non-magnetic metals, plain r²SCAN missed 22 measured heats of solution by 0.13 eV on average and up to 0.5, 32 changes of volume by 0.6 Å³ and up to 3.8, with transition metals' the worst, and 18 bindings with a vacancy by 0.07 eV and up to 0.2, and all three heats at saturation were 0.3 to 0.7 eV too high; no compound was checked."}, "notes": ["One atom of Sn took the place of one of Al or Ba or Ir in a supercell of 72 atoms that repeats every 11.5 Å, and the atoms were relaxed in the fixed cell. Each of four unlike sites was calculated.", "Only the kinds of vacancy beside the solute were calculated, and the host's commonest may be another.", "An element's sites are numbered in the order in which the structure lists them.", "The values leave out spin–orbit coupling."], "structure": {"cell": {"a": 8.137, "c": 4.065}, "sites": [["Ba", "1a", 0, 0, 0], ["Ir", "2c", "1/3", "2/3", 0], ["Al", "3f", 0.5, 0, 0], ["Al", "6m", 0.2136, 0.4272, 0.5]], "relaxed_in": "r²SCAN", "starting_structure": "a calculated one from the Open Quantum Materials Database"}, "values": {"replaces": "Al", "site": ["Al", "6m", 0.2136, 0.4272, 0.5], "heat_of_solution_from_its_element_eV": -0.17, "chemical_potential_of_the_replaced_atom_for_that_heat_from_its_element_eV": -0.39, "heat_of_solution_at_saturation_eV": 0.5, "change_of_volume_Å3_per_solute_atom": 4.5, "strongest_binding_with_a_neighbouring_vacancy_that_is_not_rare_at_that_chemical_potential_eV": 0.27, "that_vacancy_is_of": "Al"}, "ground_state": {"method": "r²SCAN", "program": "dft", "energy_above_hull_meV_per_atom": 0, "magnetic_order": "none"}, "notes_on_the_results": {"notes": ["Its heat of solution on Al2 is −0.17 eV, counted from grey Sn (space group Fd-3m), so dissolving it gives off heat. That is for the growth of the host that favours the solute most, with a chemical potential, counted from the element at 0 K, of −0.39 eV for Al, in equilibrium with solid BaIr₂Al₅ from Alexandria. The heat would be 1.24 eV on Al1, 1.55 eV on Ba and 3.30 eV on Ir, in the growth that favours each. So those differences needn't be site preferences. The Sn prefers the site of Al2 to that of Ba by 2.92 eV where the host is grown poorest in Al, the site of Al2 to that of Ba by 1.36 eV where it is poorest in Ba, and the site of Al2 to that of Ba by 1.37 eV where it is poorest in Ir. At saturation the heat on Al2 is 0.50 eV, with chemical potentials, counted from the elements at 0 K, of −0.31 eV for Sn and −0.03 eV for Al, in equilibrium with solid IrAl₃ from the Materials Project, solid BaSn₂ from the Materials Project and solid Ir₂Al₉ (structure by analogy). That heat depends on how stable solid Ir₂Al₉ really is, for which only a predicted structure was used. The higher the heat at saturation, the less dissolves. r²SCAN puts grey tin about 0.1 eV too low beside the metal, which raises a heat that is counted from it.", "With the Sn on Al2, relaxing moves the nearest atoms: 2 Ir by under 0.01 Å; 8 Al by 0.08 Å outwards on average. The Sn ends 0.22 Å off the site, and as nearest neighbours has 2 Ir at 2.79 Å and 8 Al at 2.99 to 3.15 Å. By the cell's stress and the host's bulk modulus, each atom of Sn would swell the crystal by 4.5 Å³, or 23% of a mean atom's volume. This state has no moments, and no run started with one on the solute.", "On Al1 the Sn would change the volume by +10.0 Å³, and has 2 Ir at 2.47 Å. On Ba it would change the volume by −6.2 Å³, ends 0.75 Å off the site, and has 6 Al at 3.25 Å and 1 Ba at 3.44 Å. On Ir it would change the volume by +11.2 Å³, ends 1.07 Å off the site, and has 4 Al at 2.55 to 2.60 Å.", "Its binding energy with a vacancy of Al2 at 3.01 Å is 0.27 eV, so they attract. There the Sn, which is on Al2, moves 0.12 Å towards the empty site. With other neighbours it is 0.34 eV for Al1 at 2.92 Å, 0.21 eV for Al2 at 2.92 Å and 0.10 eV for Ir at 2.64 Å. Each is counted from the solute and the vacancy in cells of their own, with every cell corrected for its strain. A lone vacancy takes 1.65 eV on Ir, 1.87 eV on Al2 and 2.07 eV on Al1, in the growth for which the heat of solution is given. A kind that takes over 0.3 eV more than the cheapest is rare, and its binding doesn't count.", "No site between the atoms was calculated. Each cell was relaxed again after the Sn, or a lone vacancy's neighbour, had been pushed 0.3 Å off its place, so that no symmetry could hold it. That lowered the cell's energy by 0.21 eV for the lone Sn on Ba and 0.79 eV for the lone Sn on Ir, and the results above are for those forms. A lower form may still have been missed. Zero-point motion and the entropy of vibrations are left out."]}, "run_times": {"this_property": ["Choice of a supercell: 2 s on 16 vCPUs (AMD EPYC).", "r²SCAN single point, 3 runs (12 atoms, 750 k-points): 23 to 49 s each on 4 vCPUs (Intel Xeon), summing to 96 s.", "r²SCAN single point, 26 runs: from 31 s (71 atoms, 3×3×3 k-mesh, spin-polarised) to 8.0 min (71 atoms, 5×5×5 k-mesh) on 16 vCPUs, summing to 82 min.", "r²SCAN relaxation in a fixed cell, 35 runs (3×3×3 k-mesh): from 23 s (72 atoms, 4 steps) to 3.7 min (71 atoms, 6 steps) on 16 vCPUs, summing to 58 min.", "Together these used 37 vCPU-hours.", "Its runs, timed or not, include those on the perfect crystal, but not any shared ones behind its elements' energies and its competing phases."]}}